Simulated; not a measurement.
{"formula": "HfPd4Al5", "space_group": "P4/mmm", "property": "Bader charges", "method": {"name": "r²SCAN, with Bader's analysis of the density", "program": "our DFT code", "known_error": "In our tests on over 100 crystals, our DFT code's and VASP's mean charges of an element differed by 0.01 e in the median, and by about 0.3 e at most, in perchlorates, where our DFT code's match a calculation with all the electrons."}, "notes": ["Sites are numbered by element in the order of the structure's list, and are given only where an element's atoms differ by 0.05 e or more.", "A Bader charge is not an oxidation state: in a salt it's usually smaller, and in an alloy it also counts how the atoms share the space.", "Our own script averages the atoms' charges, and gives any maximum of the density on a bond between two like atoms of a non-metal or metalloid to those atoms.", "Electrons between the atoms, as in an electride, count as an atom's unless the density has a maximum there.", "The values leave out spin–orbit coupling."], "values": {"mean_charges_e": {"Hf": 0.64, "Pd": -1.85, "Al": 1.36}, "charges_of_unlike_sites_e": {"Pd1": -1.89, "Pd2": -1.82, "Al1": 1.8, "Al2": 0.66, "Al3": 1.82}, "mean_basin_volumes_Å3": {"Hf": 17.9, "Pd": 22.0, "Al": 8.9}}, "structure": {"cell": {"a": 3.038, "c": 16.316}, "sites": [["Hf", "1a", 0, 0, 0], ["Pd", "2g", 0, 0, 0.2174], ["Pd", "2g", 0, 0, 0.4055], ["Al", "1d", 0.5, 0.5, 0.5], ["Al", "2h", 0.5, 0.5, 0.1237], ["Al", "2h", 0.5, 0.5, 0.3116]], "relaxed_in": "r²SCAN", "starting_structure": "a calculated one from the Alexandria database"}, "ground_state": {"method": "r²SCAN", "program": "our DFT code", "energy_above_hull_meV_per_atom": 46, "magnetic_order": "none"}, "run_times": {"this_property": ["Our DFT code, r²SCAN single point with Bader charges (10 atoms, 576 k-points): 30 s on 4 vCPUs (AMD EPYC)."]}}